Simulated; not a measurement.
{"formula": "InAs", "space_group": "F-43m", "property": "point defect", "of": {"defect": "Sb on As's site"}, "method": {"name": "r²SCAN+rVV10 supercell at one k-point, searched from several starting structures in PBEsol, corrected for its size, and set against HSE06's band edges, with the energies of the states that are stable or nearly so from a larger supercell of 128 atoms", "program": "VASP 6.6.1, with our DFT code for the band edges and the permittivity, and pydefect 0.10.1 for the correction", "known_error": "This sort of defect wasn't checked systematically, but donors' levels deeper than 0.1 eV were 0.4 eV from measured ones on average, and anion vacancies' 0.6 eV; formation energies were 0.5 eV off for Schottky and Frenkel pairs, nearly all in halides, and a like calculation of neutral oxygen vacancies was 0.8 eV off; those tests had no larger supercell. This method failed a later check on impurities in Ge, which was that check's only host with a gap under 1 eV. It missed 7 of 21 measured levels, and we allowed at most a fifth. With each missed one put at a band edge, it was off by 24% of the gap on average, and a guess of mid-gap by 23%. That leaves out 9 more, which it hadn't settled or hadn't been run for."}, "notes": ["Charges from +2 to −2 were calculated, in a supercell of 54 atoms whose images lie 12.9 Å apart. There, at one mean-value k-point, away from Γ, VASP relaxed 14 defect structures with PBEsol, and then, with r²SCAN+rVV10, the best at each charge that the defect held. A relaxation stops, often at its first step in the second functional, once it is predicted to gain under 4 meV more in the first or 8 meV in the second, and that gain is counted. One that runs out of steps may have up to 50 meV left. The size correction (after Kumagai and Oba) uses a static permittivity of 14.9, from our DFT code's perturbation theory with r²SCAN. That functional gives this crystal a direct gap of only 0.15 eV, so the permittivity is a rough one, from a coarse k-mesh that avoids the points of high symmetry.", "An electron that might trap itself beside it wasn't sought. Only the nearest neighbours are listed, so longer bonds may be left out."], "caution": "The crystal's structure or ground state is in some doubt; see the notes after the results.", "values": {"host_band_gap_eV": 0.43, "stable_charges": [0], "transition_levels": [], "formation_energy_with_fermi_level_at_valence_band_top_eV": {"0": 0.18}, "formation_energy_with_fermi_level_in_mid_gap_eV": 0.18, "growth_for_these_energies": {"favours_the_defect": "most", "chemical_potentials_from_elements_at_0_K_eV": {"Sb": 0.0, "As": -0.32}, "in_equilibrium_with": ["solid InSb from the Materials Project"]}}, "structure": {"cell": {"a": 6.082}, "sites": [["In", "4a", 0, 0, 0], ["As", "4c", 0.25, 0.25, 0.25]], "relaxed_in": "r²SCAN+rVV10", "starting_structure": "a measured one from the Crystallography Open Database"}, "ground_state": {"method": "r²SCAN+rVV10", "program": "our DFT code", "energy_above_hull_meV_per_atom": 0, "magnetic_order": "none"}, "notes_on_the_results": {"notes": ["Aligned by the mean electrostatic potential, HSE06's valence-band top lies 0.14 eV below r²SCAN+rVV10's, and its conduction-band bottom 0.16 eV above r²SCAN+rVV10's, whose gap is 0.13 eV with the supercell's settings. Unless it is said below, a deep level stays put while those edges move, so its depth changes by that edge's shift.", "With r²SCAN+rVV10, VASP also relaxed the states that are stable or nearly so in a larger supercell, of 128 atoms whose images lie 17.2 Å apart, and corrected them likewise. That changed their energies by −0.03 eV at 0. The results include those changes, while the structures and any other state's energy are the first cell's. Counting from the valence-band top, the first cell alone gave no level in the gap.", "The defect is neutral at every Fermi level, with no level in the gap.", "At a charge of 0, it has 4 In at 2.75 Å, where As had 4 In at 2.63 Å.", "The functionals r²SCAN+rVV10, HSE06 and DD-RSH-CAM agree that this defect stays neutral, with no donor or acceptor level. These results aren't independent: each hybrid starts from r²SCAN+rVV10's structures and spins and tries no other charge, and r²SCAN+rVV10 takes HSE06's band edges.", "The remaining notes are on the crystal's structure and ground state.", "In r²SCAN+rVV10, a gap as narrow as this crystal's is often half the real one, or less."]}, "run_times": {"this_property": ["Our DFT code, r²SCAN single point, 2 runs (2 atoms): 2 s (6×6×6 k-mesh) and 6 s (9×9×9 k-mesh) on 4 vCPUs (AMD EPYC 9R45).", "Our DFT code, r²SCAN single point with band energies, 4 runs (2 atoms, 7×7×7 k-mesh): from 3 s (bands at 2 k-points) to 5 s (bands at 4 k-points) on 4 vCPUs, summing to 16 s.", "Our DFT code, HSE06 single point with band energies, 2 runs (2 atoms, 7×7×7 k-mesh): 5 s (bands at 1 k-point) and 17 s (bands at 2 k-points) on 16 vCPUs (AMD EPYC).", "Our DFT code, r²SCAN DFPT permittivity and Born charges with their ground state (2 atoms, 5×5×5 k-mesh): 16 s on 4 vCPUs (Intel Xeon Platinum 8488C).", "Our DFT code, r²SCAN DFPT Γ-point phonons with their ground state (2 atoms, 5×5×5 k-mesh): 31 s on 4 vCPUs (Intel Xeon Platinum 8259CL).", "pydefect, finite-size charge corrections, 11 runs: 2 s each on 4 vCPUs (Intel Xeon), summing to 22 s.", "Its runs, timed or not, include those on the perfect crystal, and any on an element, but not those behind its hull of competing phases."]}}